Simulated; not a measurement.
{"formula": "MoS2", "space_group": "P6_3/mmc", "property": "Seebeck coefficient against doping and temperature", "of": {"carriers": "holes"}, "method": {"name": "Boltzmann equation at a constant relaxation time, on r²SCAN's bands with spin–orbit coupling and without rVV10", "program": "The DFT code and BoltzTraP2 26.3.1", "known_error": "In our only tests with gaps over 1 eV in r²SCAN, on three oxides and TiCoSb, whose gaps reach 2.2 eV, it fell short of all 14 measured coefficients, typically by a third. Our checks add no k-points between the lines that a note describes, so a value can occasionally be off by several times what they show, above all where many bands cross near an edge, as in a supercell."}, "notes": ["Each mass is that of one parabolic band with as many holes and the same conductivity or Seebeck coefficient.", "The values without an axis are for grains of all orientations side by side.", "While one sign of carrier conducts, the coefficient depends on how the relaxation time changes with energy, and not on its length. The second set of values has scattering in proportion to the density of states, which in doped crystals missed measurements by more, nearly always falling short, and sometimes had the wrong sign.", "Doping only moves the Fermi level in the static crystal's bands, which is crude at 10²¹ per cm³. Phonon drag and polarons are left out, and whether the crystal can be so doped or so heated isn't calculated.", "The remaining notes are on the crystal's structure and ground state.", "A crystal with this formula and space group has been made, but this one began from another, predicted structure, and needn't have the same arrangement of atoms.", "The gap in r²SCAN+rVV10 is typically 20 to 30% too narrow, by our tests."], "caution": "Some of these results are doubtful; see the notes after them.", "structure": {"cell": {"a": 3.171, "c": 13.567}, "sites": [["Mo", "2c", "1/3", "2/3", 0.25], ["S", "4e", 0, 0, 0.1353]], "relaxed_in": "r²SCAN+rVV10", "starting_structure": "a calculated one from the Alexandria database"}, "values": {"net_doping_per_cm3": [1e+18, 1e+19, 1e+20, 1e+21], "seebeck_coefficient_microvolt_per_K": {"300 K": [497, 301, null, 36], "600 K": [587, 390, 200, 73], "900 K": [636, 446, 254, 108]}, "seebeck_coefficient_with_scattering_by_density_of_states_microvolt_per_K": {"300 K": [454, 260, null, 12], "600 K": [542, 345, null, 20], "900 K": [588, 392, 200, 38]}, "seebeck_coefficient_by_axis_microvolt_per_K": {"a": {"300 K": [500, 304, 128, 38], "600 K": [592, 394, 205, 82], "900 K": [641, 456, 264, 123]}, "c": {"300 K": [494, null, null, null], "600 K": [null, null, null, null], "900 K": [null, null, null, null]}}, "conductivity_over_relaxation_time_1e18_per_ohm_m_s": {"300 K": [0.028, 0.28, 2.8, 26], "600 K": [0.028, 0.28, 2.8, 26], "900 K": [0.028, 0.27, 2.7, 26]}, "conductivity_over_relaxation_time_by_axis_1e18_per_ohm_m_s": {"a": {"300 K": [0.023, 0.23, 2.4, 24], "600 K": [0.024, 0.24, 2.4, 25], "900 K": [0.024, 0.24, 2.4, 25]}, "c": {"300 K": [0.038, null, 3.7, null], "600 K": [null, null, null, null], "900 K": [null, null, null, null]}}, "undoped_seebeck_coefficient_microvolt_per_K": {"600 K": null, "900 K": null}, "undoped_seebeck_coefficient_with_scattering_by_density_of_states_microvolt_per_K": {"600 K": 659, "900 K": 506}, "undoped_seebeck_coefficient_by_axis_microvolt_per_K": {"a": {"600 K": -494, "900 K": -274}, "c": {"600 K": null, "900 K": null}}, "undoped_conductivity_over_relaxation_time_1e18_per_ohm_m_s": {"600 K": 2.8e-05, "900 K": 0.0036}, "undoped_conductivity_over_relaxation_time_by_axis_1e18_per_ohm_m_s": {"a": {"600 K": 3.3e-05, "900 K": 0.004}, "c": {"600 K": 2e-05, "900 K": null}}, "undoped_carriers_of_each_sign_per_cm3": {"600 K": 460000000000000.0, "900 K": 6.3e+16}, "fermi_level_below_the_valence_band_top_eV": {"300 K": [-0.08, -0.02, 0.07, 0.34], "600 K": [-0.22, -0.1, 0.04, 0.33], "900 K": [-0.38, -0.2, -0.01, 0.31]}, "conductivity_mass_in_electron_masses": {"300 K": [1.0, 1.0, 1.0, 1.1], "600 K": [1.0, 1.0, 1.0, 1.1], "900 K": [1.0, 1.0, 1.0, 1.1]}, "seebeck_mass_in_electron_masses": {"300 K": [1.0, 1.0, null, 1.2], "600 K": [1.0, 1.0, 1.0, 1.2], "900 K": [1.1, 1.1, 1.1, 1.3]}, "highest_power_factor_over_relaxation_time_1e10_W_per_m_K2_s": {"300 K": null, "600 K": 14, "900 K": 30}, "doping_at_that_power_factor_per_cm3": {"300 K": null, "600 K": 1e+21, "900 K": 1e+21}, "seebeck_coefficient_at_that_power_factor_microvolt_per_K": {"300 K": null, "600 K": 73, "900 K": 108}, "with_a_coefficient_of_at_least_100_microvolt_per_K": {"highest_power_factor_over_relaxation_time_1e10_W_per_m_K2_s": {"600 K": null}, "doping_at_that_power_factor_per_cm3": {"600 K": null}, "seebeck_coefficient_at_that_power_factor_microvolt_per_K": {"600 K": null}}, "gap_of_these_bands_eV": 1.33}, "ground_state": {"method": "r²SCAN+rVV10", "program": "dft", "energy_above_hull_meV_per_atom": 24, "magnetic_order": "none"}, "notes_on_the_results": {"notes": ["The bands have a gap of 1.33 eV, against a gap of 1.33 eV without spin–orbit coupling.", "The sums count the calculated bands' states within 1.2 eV of the band edges, with BoltzTraP2's limit on the Fermi function's argument (fd._FD_XMAX) set to 60. For the second set, our script finds the mean squared velocity at each energy in bins of 0.005 meV, on up to eight randomly shifted k-meshes.", "BoltzTraP2 interpolated the bands from 231 k-points that symmetry leaves distinct, and misses further points near the edges by about 1 meV. The crystal's lattice planes lie up to 13.6 Å apart, so each k-point near a band edge was put on a line of 12 across the zone, at right angles to those planes. As a check, the sums were repeated with lines of half as many, and with a Fourier series that is smoother from one line to the next, each time with other random shifts. That changes the given tables of Seebeck coefficients and conductivities by 5% or less, with a coefficient's size taken as at least 86 μV/K and at most 500. Any that it changes by over 5%, or doesn't give, is null, as is an axis's coefficient wherever its conductivity is. So is any mass or power factor that rests on one, or itself changes by over 10%, or whose best doping isn't settled.", "The undoped values hang on the gap, and the coefficient above all on the assumption that electrons and holes have the same relaxation time. At 600 and 900 K they hold only for a perfect crystal, since a real one's defects can outnumber so few carriers. At 300 K so few carriers cross the gap that they aren't given.", "The highest power factor is sought among the dopings of 10¹⁷ to 10²¹ per cm³ that give the coefficient the carriers' own sign, and leave the Fermi level within 0.5 eV of the gap. At 600 and 900 K it is still rising at one of those limits. At 600 K its coefficient is under 100 μV/K in size, so the carriers' own conduction of heat would leave a poor thermoelectric.", "The remaining notes are on the crystal's structure and ground state.", "The crystal lies 24 meV per atom above another structure of this formula, a measured one (COD 1531960) in space group P6_3/mmc too but with its atoms arranged differently."]}, "run_times": {"this_property": ["r²SCAN single point, 2 runs (6 atoms): 5 s (98 k-points) and 6 s (432 k-points) on 4 vCPUs (AMD EPYC).", "r²SCAN single point with band energies, 3 runs (6 atoms, 98 k-points): from 4 s (bands at 16 k-points) to 6 s (bands at 67 k-points) on 4 vCPUs (AMD EPYC), summing to 15 s.", "r²SCAN+SOC single point with band energies, 3 runs (6 atoms, 98 k-points): from 6 s (bands at 9 k-points) to 25 s (bands at 149 k-points) on 4 vCPUs, summing to 42 s.", "r²SCAN+SOC single point with band energies (6 atoms, 98 k-points, bands at 81 k-points): 10 s on 16 vCPUs (AMD EPYC).", "BoltzTraP2, band interpolation and Boltzmann transport, 3 runs (6 atoms, 9 bands): from 28 s (231 irreducible k-points) to 31 s (138 irreducible k-points) on 4 vCPUs (AMD EPYC), summing to 87 s.", "Together these used 13 vCPU-minutes."]}}